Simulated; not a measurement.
{"formula": "HgGa4As4S", "space_group": "R3m", "property": "dielectric response", "method": {"name": "r²SCAN perturbation theory, at 0 K", "program": "dft", "known_error": "In our tests against measurements, in r²SCAN, electronic permittivities of main-group and closed-shell compounds were typically 4% too high (65 crystals), and static ones under 20 were 4% off (85, mostly measured at room temperature)."}, "notes": ["In our tests on crystals that have gaps under 1.5 eV and no Pb or Bi, the electronic permittivity was up to 40% off.", "The indices and the reflectance, at normal incidence, hold well below the gap and above the vibrations, and the polarisability is by Clausius and Mossotti's relation. A single permittivity is a mean over directions, and the single index and the reflectance follow from the mean electronic permittivity. The principal indices are listed lowest first, and the birefringence is their spread.", "Tensors have x along a and y in the plane of a and b, and a Born tensor is that of the atom at its site's listed position, with a row for each direction of the field. An element's sites are numbered in the structure's order.", "The listed frequencies are harmonic, at Γ and transverse, with each degenerate set given once. Stability away from Γ wasn't calculated.", "The static permittivity is for a cell that keeps its shape, so it leaves out any part from a piezoelectric strain.", "The values leave out spin–orbit coupling."], "caution": "Some of these results are doubtful; see the notes after them.", "values": {"static_permittivity": 15.1, "electronic_permittivity": 11.2, "ionic_permittivity": 3.83, "refractive_index": 3.35, "principal_refractive_indices": [3.343, 3.343, 3.37], "birefringence": 0.028, "reflectance_below_the_gap": 0.292, "electronic_polarisability_Å3_per_formula_unit": 43.0, "static_permittivity_tensor": [[15.4, 0, 0], [0, 15.4, 0], [0, 0, 14.4]], "electronic_permittivity_tensor": [[11.2, 0, 0], [0, 11.2, 0], [0, 0, 11.4]], "born_charges_e": [{"site": "Hg", "mean": 2.46, "tensor": [[2.39, 0, 0], [0, 2.39, 0], [0, 0, 2.61]]}, {"site": "Ga1", "mean": 2.15, "tensor": [[2.18, 0, 0], [0, 2.18, 0], [0, 0, 2.11]]}, {"site": "Ga2", "mean": 2.03, "tensor": [[2.17, 0, 0], [0, 2.17, 0], [0, 0, 1.77]]}, {"site": "Ga3", "mean": 2.6, "tensor": [[2.36, 0, 0], [0, 2.36, 0], [0, 0, 3.09]]}, {"site": "Ga4", "mean": 2.15, "tensor": [[2.21, 0, 0], [0, 2.21, 0], [0, 0, 2.03]]}, {"site": "As1", "mean": -1.85, "tensor": [[-2.14, 0, 0], [0, -2.14, 0], [0, 0, -1.26]]}, {"site": "As2", "mean": -2.19, "tensor": [[-2.29, 0, 0], [0, -2.29, 0], [0, 0, -2.0]]}, {"site": "As3", "mean": -2.14, "tensor": [[-2.22, 0, 0], [0, -2.22, 0], [0, 0, -1.97]]}, {"site": "As4", "mean": -2.14, "tensor": [[-2.18, 0, 0], [0, -2.18, 0], [0, 0, -2.05]]}, {"site": "S", "mean": -3.08, "tensor": [[-2.46, 0, 0], [0, -2.46, 0], [0, 0, -4.32]]}], "infrared_active_frequencies_cm-1": [26, 42, 53, 62, 86, 106, 159, 183, 195, 222, 251, 255, 257, 260, 262, 266, 270, 356], "permittivity_that_each_adds": [0.79, 0.0, 0.03, 0.0, 0.08, 0.02, 0.06, 0.89, 0.0, 0.03, 0.07, 0.0, 0.02, 0.01, 1.1, 0.32, 0.1, 0.31], "other_optical_frequencies_cm-1": [], "highest_polar_longitudinal_frequency_cm-1": 373}, "structure": {"cell": {"a": 4.024, "c": 49.834}, "sites": [["Hg", "3a", 0, 0, 0], ["Ga", "3a", 0, 0, 0.1982], ["Ga", "3a", 0, 0, 0.4004], ["Ga", "3a", 0, 0, 0.5968], ["Ga", "3a", 0, 0, 0.7993], ["As", "3a", 0, 0, 0.0511], ["As", "3a", 0, 0, 0.2475], ["As", "3a", 0, 0, 0.4497], ["As", "3a", 0, 0, 0.8486], ["S", "3a", 0, 0, 0.6426]], "relaxed_in": "r²SCAN", "starting_structure": "a calculated one, made by putting other elements into a structure from the Materials Project or the Crystallography Open Database and relaxing it with the learned potential PET-OMat"}, "ground_state": {"method": "r²SCAN", "program": "dft", "energy_above_hull_meV_per_atom": 13, "magnetic_order": "none"}, "notes_on_the_results": {"notes": ["The k-mesh may be coarse for the vibrations. It wasn't refined further, since a small error in their forces would change the static permittivity by under 4%.", "The least direct gap is only 0.68 eV in r²SCAN, whose gaps are usually too narrow, so the electronic permittivity and the figures that follow from it may be too large. In our tests r²SCAN's ε∞ was 7% above measurement in GaAs, but 29% in Cu₂O, whose band edge has d states.", "Of the 3.83 that the ions add to the mean permittivity, 1.10 comes from the vibration at 262 cm⁻¹ (kinetic energy 51% Ga and 49% As), 0.89 from that at 183 cm⁻¹ (92% S) and 0.79 from that at 26 cm⁻¹ (68% Hg, 15% As and 14% Ga). The polar vibrations' mean frequency, weighted by what each adds and taken over inverse squares, is 56 cm⁻¹.", "The lowest optical vibration's kinetic energy is 68% Hg, 15% As and 14% Ga, and the highest one's 73% S and 25% Ga.", "The remaining notes are on the crystal's structure and ground state.", "Without spin–orbit coupling, a narrow gap in r²SCAN of a compound of Sb, Te, Hg or Tl can be too wide as well as too narrow."]}, "run_times": {"this_property": ["r²SCAN DFPT Γ-point phonons, permittivity and Born charges with their ground state (10 atoms, 196 k-points, 196-point k-mesh for the density and further k-points of its own for the field's response): 2.8 min on 16 vCPUs (AMD EPYC)."]}}